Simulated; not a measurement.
{"formula": "YbAgBi", "space_group": "P6_3mc", "property": "Seebeck coefficient against doping and temperature", "of": {"carriers": "holes"}, "method": {"name": "Boltzmann equation at a constant relaxation time, on r²SCAN's bands with spin–orbit coupling and without rVV10", "program": "The DFT code and BoltzTraP2 26.3.1", "known_error": "In our tests on six undoped semimetals at 300 K, it had the wrong sign in four, and missed the measured coefficients by 9 to 177 μV/K. In later tests with the DFT code on ScAs and WSi₂, whose bands overlap by over 1 eV, it had the right signs, and missed their small coefficients by up to 7 μV/K. Our only test on a doped crystal whose bands overlap by over 0.1 eV in r²SCAN was Cu₃SbSe₄, which is really a semiconductor, and there it missed measured coefficients by up to 340 μV/K."}, "notes": ["BoltzTraP2 interpolated the bands from 551 k-points that symmetry leaves distinct, and misses further points near the edges by about 4 meV.", "Each mass is that of one parabolic band with as many holes and the same conductivity or Seebeck coefficient. Those are of the holes alone, and count the undoped crystal's own among them. The Seebeck mass is null where no such band was found.", "The values without an axis are for grains of all orientations side by side.", "While one sign of carrier conducts, the coefficient depends on how the relaxation time changes with energy, and not on its length. The second set of values has scattering in proportion to the density of states, which in doped crystals missed measurements by more, nearly always falling short, and sometimes had the wrong sign. Among undoped semimetals it had the measured sign in CoSi, NbP, NbAs, TaAs and ScAs, but on r²SCAN's bands not in Fe₂VAl.", "Doping only moves the Fermi level in the static crystal's bands, which is crude at 10²¹ per cm³. Phonon drag and polarons are left out, and whether the crystal can be so doped or so heated isn't calculated.", "The remaining notes are on the crystal's structure and ground state.", "r²SCAN binds trivalent Yb too weakly, by about 0.6 eV for each Yb atom beyond its usual error, and divalent YbCl₂ by 0.4, in our tests against measurement."], "caution": "Some of these results are doubtful; see the notes after them.", "structure": {"cell": {"a": 4.817, "c": 7.593}, "sites": [["Yb", "2a", 0, 0, 0], ["Ag", "2b", "1/3", "2/3", 0.1827], ["Bi", "2b", "1/3", "2/3", 0.7793]], "relaxed_in": "r²SCAN+rVV10", "starting_structure": "a calculated one from the Materials Project"}, "values": {"net_doping_per_cm3": [1e+18, 1e+19, 1e+20, 1e+21], "seebeck_coefficient_microvolt_per_K": {"300 K": [-58, -58, -59, -70], "600 K": [-77, -77, -78, -84], "900 K": [-83, -83, -83, -89]}, "seebeck_coefficient_with_scattering_by_density_of_states_microvolt_per_K": {"300 K": [-82, -82, -86, -112], "600 K": [-65, -66, -67, -79], "900 K": [-61, -61, -62, -69]}, "seebeck_coefficient_by_axis_microvolt_per_K": {"a": {"300 K": [-61, -61, -63, -75], "600 K": [-78, -78, -79, -86], "900 K": [-81, -81, -82, -88]}, "c": {"300 K": [-42, -42, -43, -51], "600 K": [-73, -73, -73, -76], "900 K": [-92, -92, -93, -96]}}, "conductivity_over_relaxation_time_1e18_per_ohm_m_s": {"300 K": [50, 50, 48, 38], "600 K": [86, 86, 85, 74], "900 K": [120, 120, 120, 110]}, "conductivity_over_relaxation_time_by_axis_1e18_per_ohm_m_s": {"a": {"300 K": [62, 62, 60, 46], "600 K": [110, 110, 110, 93], "900 K": [160, 160, 160, 140]}, "c": {"300 K": [25, 25, 25, 21], "600 K": [40, 40, 39, 34], "900 K": [60, 60, 59, 53]}}, "undoped_seebeck_coefficient_microvolt_per_K": {"300 K": -58, "600 K": -77, "900 K": -83}, "undoped_seebeck_coefficient_with_scattering_by_density_of_states_microvolt_per_K": {"300 K": -82, "600 K": -65, "900 K": -61}, "undoped_seebeck_coefficient_by_axis_microvolt_per_K": {"a": {"300 K": -61, "600 K": -78, "900 K": -81}, "c": {"300 K": -42, "600 K": -73, "900 K": -92}}, "undoped_conductivity_over_relaxation_time_1e18_per_ohm_m_s": {"300 K": 50, "600 K": 86, "900 K": 120}, "undoped_conductivity_over_relaxation_time_by_axis_1e18_per_ohm_m_s": {"a": {"300 K": 62, "600 K": 110, "900 K": 160}, "c": {"300 K": 25, "600 K": 40, "900 K": 60}}, "undoped_carriers_of_each_sign_per_cm3": {"300 K": 6.9e+20, "600 K": 1.3e+21, "900 K": 2e+21}, "fermi_level_below_the_valence_band_top_eV": {"300 K": [0.33, 0.33, 0.34, 0.37], "600 K": [0.26, 0.26, 0.26, 0.28], "900 K": [0.19, 0.19, 0.19, 0.21]}, "conductivity_mass_in_electron_masses": {"300 K": [1.9, 1.9, 2.1, 4.2], "600 K": [4.2, 4.2, 4.4, 6.4], "900 K": [8.8, 8.8, 9.0, 11]}, "seebeck_mass_in_electron_masses": {"300 K": [null, null, null, null], "600 K": [0.61, 0.61, 0.61, 0.6], "900 K": [1.4, 1.4, 1.4, 1.5]}, "overlap_of_these_bands_eV": 0.46}, "ground_state": {"method": "r²SCAN+rVV10", "program": "dft", "energy_above_hull_meV_per_atom": 16, "magnetic_order": "none"}, "notes_on_the_results": {"notes": ["The undoped crystal's own electrons and holes change the coefficient by 10 μV/K or more up to 10²¹ per cm³ at 300 K, up to 10²¹ at 600 K and up to 10²¹ at 900 K, and the second set's often at heavier doping and lower temperature too. Those values, of which some even have their sign reversed, hang on the overlap, and on giving electrons and holes the same relaxation time. r²SCAN can close a real gap.", "The bands have an overlap of 0.46 eV, against an overlap of 0.53 eV without spin–orbit coupling. A narrow gap or an overlap can change much with the method, and these results with it. r²SCAN puts empty f bands too low and filled ones too high, so these results would be unreliable if the narrow f bands of Yb lay near a band edge, which this calculation doesn't tell.", "Within 0.3 eV of their top, the valence bands have maxima at Γ (one valley).", "If the real crystal has a gap, even HSE06 may leave it too narrow or closed, since the structure was relaxed without one, which can move the bonds that set it.", "The undoped values hang on the overlap, and the coefficient above all on the assumption that electrons and holes have the same relaxation time.", "No doping that was calculated gives the coefficient the carriers' own sign, so they have no power factor.", "The remaining notes are on the crystal's structure and ground state.", "Learned potentials relaxed some other structures of this formula and put them higher, and DFT didn't calculate them, so one may still be lower.", "r²SCAN puts ytterbium's filled 4f states too high, which often closes a gap. In that functional the crystal's electrons nearly fill whole bands, so the real one may well be a semiconductor.", "Spin–orbit coupling takes the ground state's density of states at the Fermi level from 0.18 to 1.06 per eV per atom. So large a change may come from a sharp peak, and is then unreliable."]}, "run_times": {"this_property": ["r²SCAN single point, 2 runs (6 atoms): 6 s (75 k-points) and 17 s (700 k-points) on 4 vCPUs (AMD EPYC).", "r²SCAN single point with band energies, 2 runs (6 atoms, 384 k-points): 10 s (bands at 18 k-points) and 27 s (bands at 138 k-points) on 4 vCPUs (AMD EPYC).", "r²SCAN single point with band energies (6 atoms, 384 k-points, bands at 396 k-points): 16 s on 16 vCPUs (AMD EPYC).", "r²SCAN+SOC single point with band energies, 4 runs (6 atoms, 486 k-points): from 21 s (bands at 30 k-points) to 62 s (bands at 247 k-points) on 16 vCPUs (AMD EPYC), summing to 2.7 min.", "BoltzTraP2, band interpolation and Boltzmann transport (6 atoms, 32 bands, 551 irreducible k-points): 40 s on 4 vCPUs (AMD EPYC).", "BoltzTraP2, band interpolation and search for valleys (6 atoms, 32 bands, 551 irreducible k-points): 23 s on 4 vCPUs (AMD EPYC).", "Together these used 56 vCPU-minutes."]}}